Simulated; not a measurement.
{"formula": "CoN", "space_group": "F-43m", "property": "a calculation that gave no result", "of": {"calculation": "the phonons' Boltzmann equation", "settings": {"functional": "r2SCAN", "temperature": 300, "grain": 100}}, "method": {"name": "the phonons' Boltzmann equation, for the crystal as relaxed in r²SCAN", "program": "dft"}, "notes": ["The remaining notes are on the crystal's structure and ground state.", "r²SCAN can give a metal moments that are too large, or that the real one lacks, and can choose the wrong order.", "r²SCAN puts the magnetic metals Cr, Fe and Co too low in energy beside many of their compounds, so this crystal's energy above the hull may be too high."], "caution": "The crystal's structure or ground state is in some doubt; see the notes after the results.", "structure": {"cell": {"a": 4.252}, "sites": [["Co", "4a", 0, 0, 0], ["N", "4c", 0.25, 0.25, 0.25]], "relaxed_in": "r²SCAN", "starting_structure": "a calculated one from the Materials Project"}, "ground_state": {"method": "r²SCAN", "program": "dft", "energy_above_hull_meV_per_atom": 119, "magnetic_order": "antiferromagnetic"}, "notes_on_the_results": {"notes": ["The conductivity isn't settled, since in 1 of the first 2 pairs of displaced supercells the electrons settled with other magnetic moments than the crystal's at rest. The supercells have other k-points and another smearing than the ground state, which can change a metal's moments too.", "The remaining notes are on the crystal's structure and ground state.", "In its magnetic order, a distortion strains the crystal by up to 1.9%, which is averaged out in the structure that is given."]}, "run_times": {"this_calculation": ["Drawing of randomly displaced supercells: 1 s on 4 vCPUs (AMD EPYC).", "r²SCAN single point, 4 runs (32 atoms, 48 k-points, spin-polarised): 78 s to 3.7 min each on 16 vCPUs, summing to 10 min.", "Together these used 2.7 vCPU-hours."]}}